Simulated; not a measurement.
{"formula": "Cu2HgSiTe3S", "space_group": "Cm", "property": "point defect", "of": {"defect": "La on Hg's site"}, "method": {"name": "r²SCAN+rVV10 supercell at one k-point, searched from several starting structures in PBEsol, corrected for its size, and set against HSE06's band edges", "program": "VASP 6.6.1, with our DFT code for the band edges and the permittivity, and pydefect 0.10.1 for the correction"}, "notes": ["Only the nearest neighbours are listed, so longer bonds may be left out.", "The remaining notes are on the crystal's structure and ground state.", "r²SCAN+rVV10 puts Cu's and Ag's filled d levels too high, so such a compound's gap is typically 0.6 to 1.1 eV too narrow, and can close."], "caution": "Some of these results are doubtful; see the notes after them.", "structure": {"cell": {"a": 8.411, "b": 8.466, "c": 7.002, "beta": 125.91}, "sites": [["Cu", "4b", 0, 0.2233, 0], ["Hg", "2a", 0.5018, 0, 0.4775], ["Si", "2a", 0.0093, 0, 0.455], ["Te", "2a", 0.6353, 0, 0.1895], ["Te", "4b", 0.1296, 0.2261, 0.7465], ["S", "2a", 0.0992, 0, 0.2227]], "relaxed_in": "r²SCAN+rVV10", "starting_structure": "a calculated one from the Open Quantum Materials Database"}, "values": {"host_band_gap_eV": 0.79, "stable_charges": [1, 0], "transition_levels": [{"charges": "+1/0", "above_valence_band_eV": 0.78, "below_conduction_band_eV": 0.01, "kind": "shallow donor"}], "formation_energy_with_fermi_level_at_valence_band_top_eV": {"+1": 1.42, "0": 2.19}, "formation_energy_with_fermi_level_in_mid_gap_eV": 1.81, "growth_for_these_energies": {"favours_the_defect": "most", "chemical_potentials_from_elements_at_0_K_eV": {"La": -5.24, "Hg": -0.19}, "in_equilibrium_with": ["the phases into which the crystal would decompose, in its place", "solid Cu₄Si from our own calculations", "solid HgTe from the Materials Project", "solid SiS₂ from the Materials Project", "solid Cu₅Si₂S₇ (structure by analogy)", "solid Cu₃SiTe₄ from Alexandria", "solid La₃CuSiS₇ from the Materials Project"]}}, "ground_state": {"method": "r²SCAN+rVV10", "program": "our DFT code", "energy_above_hull_meV_per_atom": 45, "magnetic_order": "none"}, "notes_on_the_results": {"notes": ["Charges from +1 to −1 were calculated, in a supercell of 48 atoms whose images lie 11.0 Å apart. There, at one mean-value k-point, away from Γ, VASP relaxed ten defect structures with PBEsol, and then, with r²SCAN+rVV10, the best at each charge that the defect held. A relaxation stops, often at its first step in the second functional, once it is predicted to gain under 4 meV more in the first or 8 meV in the second, and that gain is counted. One that runs out of steps may have up to 50 meV left. The size correction (after Kumagai and Oba) uses a static permittivity of 12.1 to 16.6 by axis, from our DFT code's perturbation theory with r²SCAN. That functional gives this crystal a direct gap of only 0.38 eV, so the permittivity is a rough one, from a coarse k-mesh that avoids the points of high symmetry.", "Aligned by the mean electrostatic potential, HSE06's valence-band top lies 0.44 eV below r²SCAN+rVV10's, and its conduction-band bottom 0.13 eV above r²SCAN+rVV10's, whose gap is 0.22 eV with the supercell's settings. These values leave out spin–orbit coupling, which narrows the ground state's gap by 0.06 eV. Unless it is said below, a deep level stays put while those edges move, so its depth changes by that edge's shift.", "The level (+1/0) is shallow: no deeper state of its electron was found by a search that began in PBEsol, and a hydrogen-like model with a calculated band mass of 0.18 free-electron masses binds it by roughly 0.012 eV.", "At a charge of +1, it has 1 S at 2.72 Å, 5 Te at 3.05 to 3.56 Å and 2 Cu at 3.25 to 3.29 Å, where Hg had 1 S at 2.75 Å and 3 Te at 2.78 to 2.83 Å, and lies 1.2 Å off the site.", "These energies put the crystal 45 meV per atom above its competing phases of other formulas, so it is taken as level with them, which narrows the chemical potentials' range or fixes them.", "Where La has a partly filled d or f shell, its levels are less sure, since r²SCAN misplaces such a shell. At a charge of −1 the extra electrons spread widely from each of the search's usual starting structures that settled in PBEsol, whose conduction band lies too low. So four distorted starting structures were relaxed again at a k-point where that band lies 0.42 eV higher. The lowest structure that kept those electrons localised gave no such state back at the usual k-point, with its atoms held. A DX centre isn't ruled out."], "on_the_method": {"known_error": "Twenty donors' levels were 0.15 eV from measured ones on average, but the seven deeper than 0.1 eV were 0.4 off and the worst 1.4; formation energies were 0.5 eV off for Schottky and Frenkel pairs, nearly all in halides, and a like calculation of neutral oxygen vacancies was 0.8 eV off."}}, "run_times": {"this_property": ["Our DFT code, r²SCAN single point, 2 runs (8 atoms): 10 s (48 k-points) and 29 s (200 k-points) on 4 vCPUs (AMD EPYC).", "Our DFT code, r²SCAN single point with band energies (8 atoms, 120 k-points, bands at 172 k-points): 16 s on 16 vCPUs (AMD EPYC).", "Our DFT code, r²SCAN single point with band energies (8 atoms, 120 k-points, bands at 10 k-points): 18 s on 4 vCPUs (AMD EPYC).", "Our DFT code, HSE06 single point with band energies, 2 runs (8 atoms, 75 k-points): 2.0 min (bands at 2 k-points) and 2.6 min (bands at 5 k-points) on 16 vCPUs (AMD EPYC).", "Our DFT code, HSE06 single point (8 atoms, 75 k-points): 38 s on 16 vCPUs (AMD EPYC).", "Our DFT code, r²SCAN single point with band energies (8 atoms, 100 k-points, bands at 4 k-points): 21 s on 4 vCPUs (Intel Xeon Platinum 8488C).", "Our DFT code, r²SCAN DFPT permittivity and Born charges with their ground state (8 atoms, 45 k-points): 9.5 min on 4 vCPUs (Intel Xeon 6975P-C).", "Our DFT code, r²SCAN DFPT Γ-point phonons with their ground state (8 atoms, 45 k-points): 36 min on 4 vCPUs (AMD EPYC 9R45).", "pydefect, finite-size charge corrections, 10 runs: 2 to 3 s each on 4 vCPUs, summing to 27 s.", "Its runs, timed or not, include those on the perfect crystal, and any on an element, but not those behind its hull of competing phases."]}}